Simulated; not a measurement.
{"formula": "Na7O2I2Cl", "space_group": "I4/mmm", "property": "spin–orbit splittings at the band edges", "method": {"name": "r²SCAN with spin–orbit coupling", "program": "dft", "known_error": "In our tests on 11 semiconductors with no atom heavier than tellurium, r²SCAN's split-off energies were typically 5% under the measured ones (in Carrier and Wei, arXiv:cond-mat/0403409), while its gaps are usually too narrow, and its spin splittings have had only one test against measurement (Sakano et al., arXiv:1205.3005)."}, "notes": ["The bands, and so the gap, were made self-consistent with spin–orbit coupling, with no atom moved.", "The crystal has an inversion, which with time reversal keeps every level twofold, so no band's spins are split.", "The remaining notes are on the crystal's structure and ground state.", "The gap in r²SCAN is typically 20 to 30% too narrow, by our tests."], "values": {"r²SCAN_gap_without_the_coupling_eV": 2.9, "r²SCAN_gap_with_the_coupling_eV": 2.88, "valence_top_at": "Γ", "conduction_bottom_at": "Γ", "valence_spin_splitting_meV": 0, "valence_spin_splitting_coefficient_α_eV_Å": 0, "conduction_spin_splitting_meV": 0, "conduction_spin_splitting_coefficient_α_eV_Å": 0}, "structure": {"cell": {"a": 4.567, "c": 24.92}, "sites": [["Na", "2a", 0, 0, 0], ["Na", "4e", 0, 0, 0.1804], ["Na", "8g", 0, 0.5, 0.0879], ["O", "4e", 0, 0, 0.0894], ["I", "4e", 0, 0, 0.3132], ["Cl", "2b", 0, 0, 0.5]], "relaxed_in": "r²SCAN", "starting_structure": "a calculated one from the Alexandria database"}, "ground_state": {"method": "r²SCAN", "program": "dft", "energy_above_hull_meV_per_atom": 6, "magnetic_order": "none"}, "notes_on_the_results": {"notes": ["Without the coupling, neither edge is a threefold level that lies clear of the other bands, so no split-off energy is given."]}, "run_times": {"this_property": ["r²SCAN+SOC single point with band energies (12 atoms, 49 k-points, with a search for the band edges over many further k-points): 7 s on 16 vCPUs (Intel Xeon)."]}}